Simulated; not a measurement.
{"material": "amorphous As₃₀Se₃₉Te₃₁", "family": "selector and phase-change alloys", "design": {"base": "Se", "second": "Te", "second_percent": 31, "third": "As", "third_percent": 30, "fourth": null, "fourth_percent": 0}, "nominal_atomic_percent": {"As": 30.0, "Se": 39.0, "Te": 31.0}, "method": "One cell of this glass, which learned potentials quenched from the melt and DFT then relaxed. One cell's values scatter about the glass's. The melts were cooled under a load, which was chosen to bring six trial glasses near their measured densities. So fast a quench leaves more disorder than a real glass has, and the composition may really crystallise or unmix. VASP then calculated the cells in r²SCAN+rVV10 at one k-point, without spin. A cell counts as relaxed if no force is over 0.15 eV/Å. A learned potential proposes how the ions follow a strain or a field, and directions in which it slides are pinned. That can leave one cell's modulus a fifth too high. The moduli are Voigt's averages, an upper bound. Neighbours are counted within 0.4 Å of the sum of their covalent radii but not across four-membered rings, and their means are over the atoms. The mean bond length averages each kind of bond's median. The formation energy is from the elements' crystals and molecules, whose runs had their own cutoff and k-meshes, with no correction. The electrons' responses are plain r²SCAN's. The spectrum is of independent electrons on a finer mesh, with the empty bands raised by HSE06's shift. Tauc's line is fitted where α is 100,000 to 400,000 per cm. The index is at 1550 nm, from that spectrum alone. The index leaves out the defects' absorption, below the Tauc gap or under 0.25 eV in r²SCAN. A nearly gapless cell's index can be a fifth from the others'.", "check_against_measurements": {"summary": "Against measurements on chalcogenide films and glasses, this method's mean error, and its root-mean-square error in a change, were: density 3% low and 4% (32 cases, and 1 with no value); Young's modulus 14% low and 20% (32 cases); index 7% high and 11% (18 cases); dielectric constant κ 4% high and 24% (8 cases, and 2 with no value); Tauc gap 22% low and 29% (27 cases). Over amorphous materials of all sorts, they were 1% high and 2% for 50 bond lengths, and 1% high and 13% for 53 coordination numbers. Between like materials the Tauc gap did no better than predicting no change. There were too few cases to judge dielectric constant κ. No formation energy or thermal conductivity was compared.", "properties": {"density": {"bar": "met", "least_change_taken_as_resolved": "10%"}, "Young's modulus": {"bar": "missed, with an error in a change of 20%, against a bar of 13% and 44% for predicting no change", "least_change_taken_as_resolved": "22%"}, "refractive index": {"bar": "missed, with an error in a change of 11%, against a bar of 3.5% and 22% for predicting no change", "least_change_taken_as_resolved": "13%"}, "mean bond length": {"bar": "missed, with an error in a change of 2.7% among films, against a bar of 2% and 22% for predicting no change", "least_change_taken_as_resolved": "4%"}, "mean coordination number": {"bar": "missed, with an error in a change of 13% (15% among films), against a bar of 10% and 69% for predicting no change", "least_change_taken_as_resolved": "17%"}}, "failed": {"Tauc gap, between like materials": "an error in a change of 29%, against a bar of 9% and 24% for predicting no change"}}, "atoms_in_the_cell": {"As": 30, "Se": 39, "Te": 31}, "density_g_per_cm3": 4.953, "youngs_modulus_gpa": 15.706, "mean_coordination": 2.4, "mean_bond_length_angstrom": 2.55, "formation_energy_ev_per_atom": 0.031, "refractive_index": 3.579, "tauc_gap_ev": 0.926, "bulk_modulus_gpa": 14.042, "shear_modulus_gpa": 5.978, "hse06_gap_between_levels_at_gamma_ev": 0.991, "failures": ["It gave no response to a field. Its ε∞ was very uneven or far too large, as a level in the gap can make it, and is left out."], "structure_from_the_learned_potential": {"cubic_cell_side_angstrom": 14.662, "positions_angstrom": {"As": [[2.227, 10.247, 6.911], [3.999, 7.857, 10.932], [6.893, 6.82, 1.405], [9.544, 12.73, 6.661], [8.216, 6.052, 8.547], [6.725, 9.965, 12.456], [10.402, 13.131, 0.944], [2.429, 13.675, 5.534], [10.433, 1.613, 6.277], [7.349, 13.148, 10.062], [12.863, 13.239, 12.917], [3.05, 6.853, 7.558], [11.511, 9.597, 1.962], [5.222, 8.864, 4.23], [8.668, 1.873, 12.743], [4.492, 0.351, 10.236], [9.448, 8.543, 6.609], [14.306, 8.432, 8.504], [12.538, 8.399, 11.618], [8.201, 9.935, 2.567], [14.234, 2.909, 4.854], [3.64, 5.51, 1.572], [3.635, 3.56, 14.621], [14.225, 9.105, 4.168], [5.236, 1.035, 7.124], [1.579, 2.687, 9.819], [11.343, 5.773, 4.861], [12.288, 4.071, 1.59], [10.513, 3.244, 9.959], [6.912, 13.38, 13.721]], "Se": [[13.239, 0.24, 11.188], [2.577, 4.802, 12.797], [10.054, 4.292, 2.451], [1.554, 9.686, 9.267], [1.733, 8.372, 3.471], [5.119, 6.712, 12.784], [11.743, 7.769, 6.154], [13.142, 2.18, 2.851], [10.199, 4.67, 8.104], [13.938, 14.015, 0.277], [10.666, 10.871, 0.044], [0.662, 6.729, 7.095], [6.233, 11.239, 14.492], [8.637, 7.554, 2.941], [5.764, 5.061, 2.66], [8.02, 6.612, 6.196], [9.364, 8.138, 8.991], [5.332, 8.625, 1.8], [5.354, 1.514, 12.182], [11.116, 11.07, 7.47], [2.901, 1.169, 6.53], [14.193, 2.436, 8.768], [9.957, 14.584, 8.045], [3.135, 5.906, 9.775], [4.523, 13.251, 4.365], [10.217, 10.744, 3.663], [10.681, 14.116, 13.425], [8.196, 2.791, 10.561], [6.071, 8.105, 9.657], [14.043, 6.992, 10.491], [13.628, 10.663, 2.355], [6.947, 10.521, 4.526], [2.127, 0.347, 10.493], [8.044, 13.702, 1.236], [4.932, 0.132, 14.15], [2.856, 12.477, 7.578], [10.983, 2.636, 13.097], [12.721, 4.276, 6.178], [10.148, 0.294, 4.307]], "Te": [[12.046, 11.418, 9.813], [4.947, 12.469, 10.902], [8.938, 2.073, 1.76], [5.164, 3.324, 8.418], [3.268, 13.627, 1.964], [7.589, 6.136, 12.118], [12.421, 7.281, 14.015], [2.063, 4.707, 3.501], [10.947, 4.931, 11.969], [1.375, 2.454, 0.675], [3.218, 10.04, 14.091], [0.468, 3.519, 12.114], [14.513, 10.996, 5.983], [13.042, 6.241, 2.863], [6.42, 1.427, 4.748], [8.681, 8.381, 13.357], [5.334, 9.657, 7.797], [1.683, 14.262, 14.023], [12.437, 13.71, 4.425], [2.673, 1.788, 3.031], [8.691, 11.293, 11.359], [14.274, 13.087, 9.671], [7.424, 3.383, 14.492], [3.763, 4.609, 6.251], [13.744, 0.652, 6.339], [13.991, 9.709, 13.524], [8.25, 3.067, 5.944], [7.073, 12.145, 7.643], [3.185, 10.533, 3.821], [1.817, 11.772, 12.423], [1.449, 7.917, 13.611]]}}, "structure_relaxed_by_dft": {"cubic_cell_side_angstrom": 14.6, "positions_angstrom": {"As": [[2.261, 10.244, 7.013], [4.063, 7.833, 11.022], [6.95, 6.71, 1.481], [9.142, 12.873, 6.268], [8.254, 6.12, 8.412], [6.531, 9.98, 12.472], [10.334, 13.029, 1.057], [2.544, 13.757, 5.691], [10.565, 1.511, 6.576], [6.919, 13.119, 10.048], [12.763, 13.18, 12.813], [3.132, 6.878, 7.757], [11.39, 9.558, 2.094], [5.176, 8.731, 4.418], [8.798, 1.663, 12.25], [4.13, 0.21, 10.27], [9.238, 8.53, 6.241], [14.213, 8.307, 8.356], [12.333, 8.469, 11.446], [8.006, 9.916, 2.586], [14.262, 3.015, 4.835], [3.818, 5.396, 1.57], [3.704, 3.36, 0.103], [14.258, 9.028, 4.174], [5.535, 1.095, 7.262], [1.523, 2.593, 9.974], [11.396, 5.691, 4.635], [12.56, 4.085, 1.395], [10.581, 3.226, 9.533], [6.844, 13.317, 13.811]], "Se": [[12.846, 0.104, 10.921], [2.754, 4.673, 12.855], [10.229, 4.6, 1.704], [1.455, 9.54, 9.275], [1.846, 8.408, 3.434], [5.226, 6.708, 12.901], [11.591, 7.837, 5.709], [12.868, 2.251, 3.002], [10.38, 5.011, 7.973], [13.63, 14.412, 0.091], [10.63, 10.791, 0.122], [0.816, 6.557, 7.134], [6.016, 11.197, 14.542], [8.722, 7.584, 2.93], [5.909, 4.886, 2.701], [7.864, 6.519, 6.057], [9.24, 8.343, 8.661], [5.37, 8.496, 1.965], [5.176, 1.392, 12.132], [10.895, 11.207, 6.771], [3.172, 1.238, 6.773], [14.075, 2.61, 8.84], [9.419, 14.456, 8.008], [3.216, 5.848, 9.922], [4.594, 13.261, 4.49], [10.045, 10.933, 3.579], [10.526, 13.875, 13.39], [8.254, 2.915, 10.253], [6.15, 8.067, 9.763], [13.823, 6.966, 10.405], [13.547, 10.586, 2.412], [6.939, 10.374, 4.678], [1.759, 0.225, 10.621], [8.005, 13.649, 1.379], [4.863, 0.118, 14.146], [2.734, 12.498, 7.742], [11.089, 2.38, 12.802], [12.847, 4.434, 6.174], [10.54, 14.6, 4.618]], "Te": [[11.611, 11.287, 9.209], [4.618, 12.332, 11.013], [9.125, 2.271, 1.585], [5.539, 3.541, 8.227], [3.092, 13.548, 2.174], [7.593, 6.235, 12.044], [11.987, 7.273, 13.793], [2.099, 4.722, 3.431], [11.31, 4.619, 11.627], [1.373, 2.43, 0.878], [2.999, 9.814, 14.254], [0.516, 3.614, 12.228], [14.557, 11.0, 5.908], [13.16, 6.26, 2.726], [6.715, 1.19, 4.832], [8.637, 8.504, 13.278], [5.191, 9.617, 7.899], [1.572, 14.259, 14.244], [12.938, 13.641, 4.507], [2.721, 1.762, 3.204], [8.41, 11.332, 11.314], [13.861, 12.902, 9.38], [7.492, 2.983, 14.145], [3.878, 4.778, 6.267], [13.963, 0.852, 6.504], [13.814, 9.54, 13.531], [8.623, 3.007, 5.641], [6.748, 11.98, 7.685], [3.293, 10.529, 3.91], [1.565, 11.556, 12.639], [1.226, 7.638, 13.663]]}}, "run_times": ["melt and quench on a learned NEP in LAMMPS, and an anneal on PET-MAD-S 1.6, 6 runs (100 atoms): 982 to 1,081 s each on 4 vCPUs (AMD EPYC).", "r²SCAN+rVV10 relaxation in VASP, 6 runs (100 atoms): 755 to 2,080 s each on 16 vCPUs (AMD EPYC, Intel Xeon).", "r²SCAN response to a field in VASP, 4 runs (100 atoms): 1,182 to 10,930 s each on 16 vCPUs (AMD EPYC, Intel Xeon).", "r²SCAN+rVV10 elastic constants in VASP, 6 runs (100 atoms): 550 to 1,545 s each on 16 vCPUs (AMD EPYC, Intel Xeon).", "HSE06 levels in VASP, 4 runs (100 atoms): 155 to 304 s each on 16 vCPUs (AMD EPYC, Intel Xeon).", "r²SCAN optical spectrum in VASP, 4 runs (100 atoms): 439 to 810 s each on 16 vCPUs (AMD EPYC).", "r²SCAN+rVV10 force constants in VASP, 3 runs (100 atoms): 624 to 792 s each on 16 vCPUs (AMD EPYC)."]}